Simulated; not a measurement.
{"formula": "LaIrPdSi2", "space_group": "I-4m2", "property": "relaxed structure and formation energy", "method": {"name": "r²SCAN", "program": "dft", "known_error": "On alloys and other crystals with few anions or none in our tests, it missed measured formation enthalpies by 0.05 eV per atom and volumes by 1.5% on average. Its competing phases and elements may have used any of our builds. Put on one zero, their energies agreed within 0.13 meV per atom in nine of ten, but about one magnetic run in fifty ended in another state."}, "notes": ["A learned potential took the relaxation's first steps, and DFT finished it. No distortion of lower symmetry was looked for, except any that an order of spins or orbitals brings, so the crystal may be unstable against one.", "The values with spin–orbit coupling rest on a further run, with no atom moved. All the others leave it out.", "The hull is built from a list of measured and predicted phases of these elements, in the same method. Most of those were relaxed by a learned potential and then loosely by DFT, which in a few left the potential's cell as it was.", "In our tests the cohesive energies of 22 transition metals missed by 0.4 eV per atom on average, and a compound carries its elements' errors in proportion.", "The states at the Fermi level are averaged over about 0.1 eV.", "The formation energy is relative to double hcp La, fcc Ir, fcc Pd (ferromagnetic in r²SCAN, unlike the real metal; the moments lower that metal by about 10 meV per Pd atom) and diamond Si.", "Our list of phases has no other structure of this formula, so none was compared."], "values": {"formation_energy_eV_per_atom": -0.969, "energy_above_hull_meV_per_atom": 72, "cohesive_energy_eV_per_atom": 5.87, "band_gap_eV": 0.0, "states_at_fermi_level_per_eV_per_atom": 0.71, "unenhanced_sommerfeld_coefficient_mJ_per_K2_per_mol_of_atoms": 1.67, "density_g_per_cm3": 9.16, "volume_Å3_per_atom": 17.91, "magnetic_order": "none", "formation_energy_with_spin_orbit_eV_per_atom": -0.969, "band_gap_with_spin_orbit_eV": 0.0, "states_at_fermi_level_with_spin_orbit_per_eV_per_atom": 0.71, "dimensions_of_bonding": 3, "is_polar": false, "nearest_neighbours_Å": {"Ir–Si": 2.45, "Pd–Si": 2.45, "La–Si": 3.23}, "neighbours": {"La": "8 Si at 3.23 Å, 4 Ir at 3.30 Å and 4 Pd at 3.30 Å [2 more Si at 3.83 Å]", "Ir": "4 Si at 2.45 Å, 4 Pd at 2.96 Å and 4 La at 3.30 Å", "Pd": "4 Si at 2.45 Å, 4 Ir at 2.96 Å and 4 La at 3.30 Å", "Si": "2 Ir at 2.45 Å, 2 Pd at 2.45 Å, 1 Si at 2.55 Å and 4 La at 3.23 Å [1 more La at 3.83 Å]"}, "lowest_mixture_of_other_formulas": [{"formula": "LaIr2Si2", "space_group": "I4/mmm", "share_of_atoms": 0.5, "formation_energy_eV_per_atom": -1.125, "structure_is_from": "the Materials Project"}, {"formula": "LaPd2Si2", "space_group": "I4/mmm", "share_of_atoms": 0.5, "formation_energy_eV_per_atom": -0.958, "structure_is_from": "the Materials Project"}], "energy_above_that_mixture_meV_per_atom": 72}, "structure": {"cell": {"a": 4.19, "c": 10.201}, "sites": [["La", "2a", 0, 0, 0], ["Ir", "2c", 0, 0.5, 0.25], ["Pd", "2d", 0, 0.5, 0.75], ["Si", "4e", 0, 0, 0.3751]], "relaxed_in": "r²SCAN", "before_relaxation": {"source": "a calculated one from the Open Quantum Materials Database", "space_group": "I-4m2", "cell": {"a": 4.185, "c": 10.243}, "sites": [["La", "2a", 0, 0, 0], ["Ir", "2c", 0, 0.5, 0.25], ["Pd", "2d", 0, 0.5, 0.75], ["Si", "4e", 0, 0, 0.3782]]}}, "notes_on_the_results": {"notes": ["No lower state came from starting with parallel or opposed spins. The first, coarse run had moments, which died in the relaxation."]}, "run_times": {"relaxation_and_ground_state": ["The learned potential PET-MAD, first guess at the structure, which DFT may not use (5 atoms): 14 s on 4 vCPUs (AMD EPYC).", "r²SCAN single point, 11 runs: from 5 s (5 atoms, 400 k-points, light settings) to 35 s (10 atoms, 216 k-points, spin-polarised, light settings) on 4 vCPUs (AMD EPYC), summing to 2.1 min.", "r²SCAN single point (10 atoms, 256 k-points, spin-polarised, light settings): 14 s on 16 vCPUs (AMD EPYC).", "r²SCAN relaxation, 2 runs (5 atoms, 512 k-points, spin-polarised, 6 steps): 12 to 13 s each on 16 vCPUs (AMD EPYC).", "r²SCAN single point with band energies (5 atoms, 512 k-points, bands at 210 k-points): 14 s on 4 vCPUs (AMD EPYC).", "r²SCAN single point with density of states (5 atoms, 243 k-points, 1,944-point k-mesh for the density of states): 15 s on 4 vCPUs (AMD EPYC).", "r²SCAN+SOC single point with density of states (5 atoms, 243 k-points, 1,944-point k-mesh for the density of states): 15 s on 16 vCPUs (AMD EPYC).", "Together these used 26 vCPU-minutes."]}}